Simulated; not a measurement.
{"formula": "RbAgCdTe2", "space_group": "I-4m2", "property": "refractive index and optical absorption", "method": {"name": "r²SCAN+rVV10 by independent particles, moved to HSE06's gap, without excitons, local fields, phonons or spin–orbit coupling", "program": "dft", "known_error": "In our tests on 54 crystals with direct gaps over 1.2 eV, it missed the refractive index measured below the gap by 3% on average, while Abbe numbers were about a quarter too high, and absorption near the edge was often only half the measured."}, "notes": ["If p, d or f levels of Te form a band edge, spin–orbit coupling mixes them, which can shrink the spread between polarisations.", "The onsets share the error of HSE06's gap. In our tests on 80 compounds of Cu or Ag, HSE06 missed the measured gap by 0.35 eV on average, and was usually too narrow.", "The remaining notes are on the crystal's structure and ground state.", "r²SCAN+rVV10 puts Cu's and Ag's filled d levels too high, so such a compound's gap is typically 0.6 to 1.1 eV too narrow, and can close.", "With spin–orbit coupling a gap in r²SCAN+rVV10 is usually too narrow, so it needn't be nearer the real one than the gap without."], "caution": "Some of these results are doubtful; see the notes after them.", "values": {"refractive_index_at_long_wavelengths": 2.6, "electronic_permittivity": 6.76, "refractive_index_at_589_nm": 2.94, "refractive_index_at_589_nm_by_polarisation": {"across c": 2.88, "along c": 3.06}, "birefringence_at_long_wavelengths": 0.082, "birefringence_at_589_nm": 0.175, "abbe_number": null, "onset_of_direct_absorption_at_1_per_μm_eV": 1.89, "onset_above_band_gap_eV": 0.16, "onset_of_direct_absorption_at_10_per_μm_eV": 3.18, "direct_absorption_at_589_nm_per_μm": 3.0, "efficiency_of_an_ideal_solar_cell_0.5_μm_thick_by_direct_absorption_percent": 22.8}, "structure": {"cell": {"a": 4.521, "c": 15.458}, "sites": [["Rb", "2a", 0, 0, 0], ["Ag", "2c", 0, 0.5, 0.25], ["Cd", "2d", 0, 0.5, 0.75], ["Te", "4e", 0, 0, 0.3667]], "relaxed_in": "r²SCAN+rVV10", "starting_structure": "a guess, made by putting other elements into another crystal's structure, and relaxing or resizing it with learned potentials"}, "ground_state": {"method": "r²SCAN+rVV10", "program": "dft", "energy_above_hull_meV_per_atom": 0, "magnetic_order": "none"}, "notes_on_the_results": {"notes": ["Every transition is moved up by 0.39 eV, which makes the least direct gap 1.80 eV, as in HSE06. The band gap in HSE06 is 1.73 eV, and without phonons nothing is absorbed between the two.", "The transition across r²SCAN+rVV10's least direct gap, at Γ, is allowed: its Kane energy 2|p|²/m is 3.09 eV, as a mean over polarisations (4.6 across c and 0.00 along c). That is summed over the 2 transitions within about 0.03 eV of the lowest. Another strong transition lies only 0.12 eV higher, and isn't counted.", "Some polarisation reaches 1 per μm at 1.85 eV, and at 1.94 eV all of them do, a spread of 0.09 eV. By axis, it is first reached at 1.85 eV across c and 1.94 eV along c.", "Up to 9 eV, the mean ε₂, smoothed by 0.1 eV, has a peak of 11 at 5.5 eV.", "Light of 589 nm lies above the direct gap, so the index there is the real part of a complex one, which we haven't tested and which can change fast with the wavelength. The mean index rises by 0.1221 from 656 to 486 nm, for an Abbe number of 15.9, which doesn't count, since the crystal absorbs at or near those wavelengths.", "Sunlight (AM1.5G) offers 21.6 mA/cm² above the band gap of 1.73 eV, of which a film 500 nm thick on a mirror, with no reflection at its front, absorbs 17.4 by direct transitions. With only the radiative loss of a perfect absorber with that gap, a film's efficiency would be 22.8%.", "Spin–orbit coupling, which is left out, narrows the least direct gap by 0.25 eV, and may move the onsets by as much. The absorption at 589 nm could then be much stronger."]}, "run_times": {"this_property": ["HSE06 single point with band energies, 2 runs (5 atoms, 147 k-points): 12 s (bands at 1 k-point) and 18 s (bands at 3 k-points) on 16 vCPUs (AMD EPYC).", "r²SCAN+rVV10 single point with independent-particle optics (5 atoms, 100 k-points, 50-point k-mesh for the optics, 69 bands, k·p interpolation between the k-points): 20 s on 4 vCPUs (Intel Xeon).", "r²SCAN+rVV10 single point with independent-particle optics (5 atoms, 100 k-points, 1 k-point for the optics, 9 empty bands): 13 s on 4 vCPUs (AMD EPYC).", "Together these used 10 vCPU-minutes."]}}